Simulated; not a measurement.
{"formula": "In2AsP", "space_group": "R3m", "property": "point defect", "of": {"defect": "P on As's site"}, "method": {"name": "HSE06 supercell at one k-point, with the atoms held where r²SCAN+rVV10 left them after a search in PBEsol, and corrected for its size", "program": "VASP 6.6.1, with our DFT code for the band gap and the permittivities, and pydefect 0.10.1 for the correction", "known_error": "This sort of defect wasn't checked systematically, but donors' levels deeper than 0.1 eV were 0.3 eV from measured ones on average, and anion vacancies' 0.5 eV."}, "notes": ["VASP then ran HSE06 on one of the defect's structures and on the perfect cell, with the atoms held. Those are the states that were stable in r²SCAN or might become so, and the hybrid hasn't tested any other charge. The valence-band top is the perfect cell's highest level, moved by r²SCAN's step from its k-point to the true top, and the gap of 0.8 eV is HSE06's by our DFT code.", "An electron that might trap itself beside it wasn't sought. Only the nearest neighbours are listed, so longer bonds may be left out."], "caution": "Some of these results are doubtful; see the notes after them.", "values": {"host_band_gap_eV": 0.83, "stable_charges": [0], "transition_levels": []}, "structure": {"cell": {"a": 4.23, "c": 20.728}, "sites": [["In", "3a", 0, 0, 0], ["In", "3a", 0, 0, 0.4955], ["As", "3a", 0, 0, 0.6224], ["P", "3a", 0, 0, 0.1231]], "relaxed_in": "r²SCAN+rVV10", "starting_structure": "a calculated one from the Alexandria database"}, "ground_state": {"method": "r²SCAN+rVV10", "program": "our DFT code", "energy_above_hull_meV_per_atom": 6, "magnetic_order": "none"}, "notes_on_the_results": {"notes": ["Charges from +2 to −2 were calculated, in a supercell of 48 atoms whose images lie 11.2 Å apart. There, at one mean-value k-point, away from Γ, VASP relaxed 15 defect structures with PBEsol, and then, with r²SCAN+rVV10, the best at each charge that the defect held. A relaxation stops, often at its first step in the second functional, once it is predicted to gain under 4 meV more in the first or 8 meV in the second, and that gain is counted. One that runs out of steps may have up to 50 meV left. The size correction (after Kumagai and Oba) uses a static permittivity of 13.9 to 14.0 by axis. Across a direct gap of only 0.54 eV that permittivity may be too large, and so the correction too small.", "The defect is neutral at every Fermi level, with no level found in the gap. No positive state was found to be stable in the gap. No negative state was found to be stable in the gap.", "Counting from the valence-band top, the study from r²SCAN+rVV10's energies, in the same gap, has no level in the gap.", "At a charge of 0, it has 4 In at 2.56 Å, where As had 4 In at 2.61 Å.", "Another form of this crystal is 4 meV per atom lower, so this one may be unstable to a distortion that this supercell can't hold.", "The remaining notes are on the crystal's structure and ground state.", "At its size, the gap in r²SCAN+rVV10 is typically 20 to 40% too narrow, by our tests, and can be under half the real one."]}, "run_times": {"this_property": ["Our DFT code, r²SCAN single point, 2 runs (4 atoms): 6 s (108 k-points) and 7 s (392 k-points) on 4 vCPUs (AMD EPYC).", "Our DFT code, r²SCAN single point with band energies, 5 runs (4 atoms): from 6 s (242 k-points, bands at 19 k-points) to 13 s (242 k-points, bands at 150 k-points) on 4 vCPUs (AMD EPYC), summing to 38 s.", "Our DFT code, HSE06 single point with band energies (4 atoms, 196 k-points, bands at 2 k-points): 26 s on 16 vCPUs (AMD EPYC).", "Our DFT code, r²SCAN DFPT Γ-point phonons, permittivity and Born charges with their ground state (4 atoms, 392 k-points, further k-points of its own for the field's response): 47 s on 16 vCPUs (AMD EPYC).", "pydefect, finite-size charge corrections, 14 runs: 2 to 3 s each on 4 vCPUs (AMD EPYC), summing to 30 s.", "Its runs, timed or not, include those on the perfect crystal, and the semilocal search for the defect's structures."]}}